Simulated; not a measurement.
{"formula": "Sr4P2O", "space_group": "I4/mmm", "property": "relaxed structure and formation energy", "method": {"name": "r²SCAN+rVV10", "program": "dft", "known_error": "On compounds with a large volume per atom in our tests, it missed measured formation enthalpies by 0.06 eV per atom and volumes by 1.7% on average. Its competing phases and elements may have used one too. Put on one zero, their energies agreed within 0.13 meV per atom in nine of ten, but about one magnetic run in fifty ended in another state."}, "notes": ["A learned potential took the relaxation's first steps, and DFT finished it. No distortion of lower symmetry was looked for, except any that an order of spins or orbitals brings, so the crystal may be unstable against one.", "The hull is built from a list of measured and predicted phases of these elements, in the same method. Most of those were relaxed by a learned potential and then loosely by DFT, which in a few left the potential's cell as it was.", "A label such as Sr1 counts that element's sites, in the structure's order.", "The formation energy is relative to fcc Sr (ferromagnetic in r²SCAN+rVV10, unlike the real metal; the moments lower that metal by about 8 meV per Sr atom), black P (measured enthalpies usually start from red P or else from white P, which lies higher) and O₂ molecules.", "The gap in r²SCAN+rVV10 is typically 20 to 30% too narrow, by our tests."], "structure": {"cell": {"a": 4.785, "c": 15.935}, "sites": [["Sr", "4c", 0, 0.5, 0], ["Sr", "4e", 0, 0, 0.1748], ["P", "4e", 0, 0, 0.3647], ["O", "2a", 0, 0, 0]], "relaxed_in": "r²SCAN+rVV10", "before_relaxation": {"source": "a calculated one from the Materials Project", "space_group": "I4/mmm", "cell": {"a": 4.814, "c": 15.995}, "sites": [["Sr", "4c", 0, 0.5, 0], ["Sr", "4e", 0, 0, 0.1751], ["P", "4e", 0, 0, 0.3649], ["O", "2a", 0, 0, 0]]}}, "values": {"formation_energy_eV_per_atom": -1.809, "energy_above_hull_meV_per_atom": 0, "cohesive_energy_eV_per_atom": 4.34, "band_gap_eV": 1.52, "gap_is_direct": false, "least_direct_gap_eV": 1.59, "density_g_per_cm3": 3.9, "volume_Å3_per_atom": 26.06, "magnetic_order": "none", "dimensions_of_bonding": 3, "is_polar": false, "nearest_neighbours_Å": {"Sr–O": 2.39, "Sr–P": 3.03}, "neighbours": {"Sr1": "2 O at 2.39 Å (180° apart) and 4 P at 3.22 Å [SrO₂P₄ octahedron, angles 84 to 96°]", "Sr2": "1 O at 2.79 Å and 5 P (1 at 3.03 and 4 at 3.44 Å) [SrOP₅ octahedron, uneven bonds, angles 79 to 101°]", "P": "9 Sr (1 at 3.03, 4 at 3.22 and 4 at 3.44 Å)", "O": "6 Sr (4 at 2.39 and 2 at 2.79 Å)"}, "shortest_distances_of_other_pairs_Å": {"Sr–Sr": 3.38}, "lowest_mixture_of_other_formulas": [{"formula": "Sr3P2", "space_group": "I-42d", "share_of_atoms": 0.714, "formation_energy_eV_per_atom": -1.271, "structure_is_from": "the Materials Project"}, {"formula": "SrO", "space_group": "Fm-3m", "share_of_atoms": 0.286, "formation_energy_eV_per_atom": -3.043, "structure_is_from": "the Materials Project"}], "energy_above_that_mixture_meV_per_atom": -32}, "notes_on_the_results": {"notes": ["Through its 4 P and 2 O, Sr1 shares faces with 8 Sr, edges with 2 Sr, and corners with 14 Sr (Sr–O/P–Sr 130 to 180°). Through its 5 P and 1 O, Sr2 shares faces with 4 Sr, edges with 8 Sr, and corners with 17 Sr (Sr–O/P–Sr 130 to 180°).", "Another structure of this formula, one built by analogy with a form of Ba₄P₂O, in space group Cmce, lies 1 meV per atom below the crystal, which counts as a tie, and has nearly the same volume.", "The relaxed crystal is itself among the listed phases, one from the Materials Project, and the Materials Project or the COD lists a sample in its space group.", "No moments survive from a start with parallel spins.", "The band gap is indirect, from Γ to the zone-boundary point k = (0, 0, 1). The least direct gap lies at the zone-boundary point k = (0, 0, 1). Here k is in the reciprocal axes of the conventional cell."]}, "run_times": {"relaxation_and_ground_state": ["r²SCAN+rVV10 single point, 2 runs (7 atoms): 5 s (75 k-points, spin-polarised) and 7 s (243 k-points) on 4 vCPUs (AMD EPYC).", "r²SCAN+rVV10 relaxation (7 atoms, 75 k-points, 5 steps): 8 s on 4 vCPUs (AMD EPYC).", "r²SCAN+rVV10 single point with band energies, 2 runs (7 atoms, 75 k-points): 5 s (bands at 6 k-points) and 10 s (bands at 39 k-points) on 4 vCPUs.", "Together these used 2.3 vCPU-minutes."]}}